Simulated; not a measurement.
{"formula": "Na3SbS3", "space_group": "P2_13", "property": "phonon spectrum", "method": {"name": "harmonic phonons by finite displacements in r²SCAN", "program": "The DFT code for the forces and phonopy 4.13 for the interpolation, with our own scripts for the force constants and sums", "known_error": "In our tests of r²SCAN on insulators without moments, the highest optical frequency at Γ, without any longitudinal shift, was typically 1.3% from the measured one (91 crystals) and the entropy at 298 K 1.2% (62), with nine in ten within about 6 and 4%, but one soft polar mode was 30% too low."}, "notes": ["The force constants are from frozen waves at 4 distinct wavevectors, on a superlattice that is at least 17 Å across.", "The LO–TO splitting is from Born charges and ε∞ found by perturbation theory with r²SCAN.", "The optical frequencies at Γ are without the shift of the longitudinal modes.", "The sums over the modes are given whether or not the crystal survives to each temperature, and leave out anharmonicity and thermal expansion.", "An instability between the calculated wavevectors could be missed, as could a weak one to a uniform strain.", "The Debye temperature is that of a Debye spectrum with the same mean frequency, and can lie far from the usual one, which rests on the sound waves.", "The dispersion's lines are in the reciprocal axes of the conventional cell, and run from Γ up to the wave that doubles the primitive cell. A point with * is interpolated, which is least sure for the lowest branches, and can make a real mode imaginary. At ζ = 0 the longitudinal modes have their shift for that direction.", "The values leave out spin–orbit coupling.", "The remaining notes are on the crystal's structure and ground state.", "A real form can lie above another if it is made at high pressure or temperature. DFT can also misrank two forms, as r²SCAN puts rutile above anatase, and hcp Co above bcc.", "The gap in r²SCAN is typically 20 to 30% too narrow, by our tests."], "values": {"has_imaginary_modes": false, "highest_frequency_cm-1": 356, "optical_frequencies_at_gamma_cm-1": [54, 54, 54, 55, 55, 67, 67, 67, 74, 80, 80, 86, 86, 86, 92, 93, 93, 93, 98, 98, 98, 98, 106, 106, 106, 109, 109, 110, 110, 110, 116, 116, 116, 118, 118, 128, 128, 128, 135, 135, 135, 151, 151, 151, 157, 158, 158, 158, 170, 173, 173, 173, 179, 179, 182, 182, 182, 192, 192, 192, 192, 192, 199, 203, 203, 203, 214, 214, 214, 306, 306, 312, 312, 312, 316, 316, 316, 332, 349, 349, 349], "highest_longitudinal_frequency_at_gamma_cm-1": 355, "frequencies_at_zone_boundary_cm-1": {"X": [36, 36, 39, 39, 55, 55, 64, 64, 66, 66, 68, 68, 81, 81, 87, 87, 90, 90, 92, 92, 94, 94, 100, 100, 104, 104, 107, 107, 107, 107, 110, 110, 115, 115, 121, 121, 125, 125, 127, 127, 134, 134, 138, 138, 142, 142, 153, 153, 157, 157, 162, 162, 170, 170, 173, 173, 176, 176, 189, 189, 192, 192, 195, 195, 198, 198, 202, 202, 214, 214, 220, 220, 301, 301, 308, 308, 316, 316, 327, 327, 350, 350, 352, 352], "M": [42, 42, 51, 51, 54, 54, 59, 59, 70, 70, 75, 75, 82, 82, 84, 84, 90, 90, 90, 90, 95, 95, 102, 102, 103, 103, 108, 108, 111, 111, 113, 113, 116, 116, 117, 117, 122, 122, 132, 132, 137, 137, 139, 139, 141, 141, 148, 148, 155, 155, 161, 161, 162, 162, 165, 165, 179, 179, 191, 191, 193, 193, 198, 198, 198, 198, 202, 202, 218, 218, 221, 221, 296, 296, 301, 301, 322, 322, 323, 323, 353, 353, 354, 354], "R": [52, 52, 52, 52, 57, 57, 57, 57, 74, 74, 74, 74, 87, 87, 87, 87, 91, 91, 91, 91, 101, 101, 101, 101, 107, 107, 107, 107, 107, 107, 107, 107, 120, 120, 120, 120, 133, 133, 133, 133, 133, 133, 133, 133, 145, 145, 145, 145, 157, 157, 157, 157, 162, 162, 162, 162, 178, 178, 178, 178, 199, 199, 199, 199, 202, 202, 202, 202, 224, 224, 224, 224, 296, 296, 296, 296, 319, 319, 319, 319, 356, 356, 356, 356]}, "dispersion_cm-1": {"(ζ, 0, 0)": {"ζ = 0": [0, 0, 0, 54, 54, 54, 55, 55, 67, 67, 67, 74, 80, 80, 86, 86, 86, 92, 93, 93, 94, 98, 98, 98, 101, 106, 106, 109, 109, 109, 110, 110, 114, 116, 116, 118, 118, 124, 128, 128, 129, 135, 135, 135, 151, 151, 151, 157, 158, 158, 161, 171, 173, 173, 178, 179, 179, 182, 182, 183, 192, 192, 192, 192, 199, 202, 203, 203, 213, 213, 213, 217, 306, 306, 312, 312, 314, 316, 316, 332, 347, 349, 349, 355], "ζ = 1/4*": [20, 20, 34, 48, 53, 53, 59, 61, 63, 66, 69, 71, 80, 83, 84, 88, 89, 91, 91, 94, 95, 97, 98, 101, 101, 106, 107, 108, 108, 108, 110, 110, 113, 116, 117, 119, 121, 125, 128, 129, 131, 133, 134, 139, 144, 149, 152, 156, 156, 158, 159, 168, 169, 173, 175, 176, 177, 178, 186, 188, 192, 192, 193, 194, 199, 200, 202, 203, 214, 214, 218, 218, 303, 305, 306, 310, 315, 316, 322, 330, 349, 349, 351, 354], "ζ = 1/2": [36, 36, 39, 39, 55, 55, 64, 64, 66, 66, 68, 68, 81, 81, 87, 87, 90, 90, 92, 92, 94, 94, 100, 100, 104, 104, 107, 107, 107, 107, 110, 110, 115, 115, 121, 121, 125, 125, 127, 127, 134, 134, 138, 138, 142, 142, 153, 153, 157, 157, 162, 162, 170, 170, 173, 173, 176, 176, 189, 189, 192, 192, 195, 195, 198, 198, 202, 202, 214, 214, 220, 220, 301, 301, 308, 308, 316, 316, 327, 327, 350, 350, 352, 352]}, "(ζ, ζ, 0)": {"ζ = 0": [0, 0, 0, 54, 54, 54, 55, 55, 67, 67, 67, 74, 80, 80, 86, 86, 86, 92, 93, 93, 94, 98, 98, 98, 101, 106, 106, 109, 109, 109, 110, 110, 114, 116, 116, 118, 118, 124, 128, 128, 129, 135, 135, 135, 151, 151, 151, 157, 158, 158, 161, 171, 173, 173, 178, 179, 179, 182, 182, 183, 192, 192, 192, 192, 199, 202, 203, 203, 213, 213, 213, 217, 306, 306, 312, 312, 314, 316, 316, 332, 347, 349, 349, 355], "ζ = 1/4*": [26, 28, 46, 46, 51, 57, 58, 62, 65, 66, 70, 71, 81, 83, 87, 87, 88, 91, 91, 93, 94, 96, 100, 102, 103, 104, 106, 107, 108, 108, 109, 110, 113, 116, 118, 120, 124, 126, 128, 130, 132, 133, 134, 140, 144, 148, 151, 154, 157, 158, 159, 164, 167, 169, 171, 171, 178, 180, 186, 190, 192, 193, 195, 196, 199, 200, 201, 203, 215, 216, 218, 219, 301, 303, 304, 305, 317, 320, 321, 329, 350, 351, 351, 355], "ζ = 1/2": [42, 42, 51, 51, 54, 54, 59, 59, 70, 70, 75, 75, 82, 82, 84, 84, 90, 90, 90, 90, 95, 95, 102, 102, 103, 103, 108, 108, 111, 111, 113, 113, 116, 116, 117, 117, 122, 122, 132, 132, 137, 137, 139, 139, 141, 141, 148, 148, 155, 155, 161, 161, 162, 162, 165, 165, 179, 179, 191, 191, 193, 193, 198, 198, 198, 198, 202, 202, 218, 218, 221, 221, 296, 296, 301, 301, 322, 322, 323, 323, 353, 353, 354, 354]}, "(ζ, ζ, ζ)": {"ζ = 0": [0, 0, 0, 54, 54, 54, 55, 55, 67, 67, 67, 74, 80, 80, 86, 86, 86, 92, 93, 93, 94, 98, 98, 98, 101, 106, 106, 109, 109, 109, 110, 110, 114, 116, 116, 118, 118, 124, 128, 128, 129, 135, 135, 135, 151, 151, 151, 157, 158, 158, 161, 171, 173, 173, 178, 179, 179, 182, 182, 183, 192, 192, 192, 192, 199, 202, 203, 203, 213, 213, 213, 217, 306, 306, 312, 312, 314, 316, 316, 332, 347, 349, 349, 355], "ζ = 1/4*": [32, 33, 49, 50, 53, 57, 60, 61, 66, 67, 69, 72, 81, 84, 87, 87, 89, 89, 90, 94, 95, 97, 101, 103, 104, 104, 106, 106, 108, 108, 109, 110, 114, 116, 120, 122, 124, 126, 128, 131, 132, 134, 134, 142, 143, 147, 149, 151, 154, 157, 162, 162, 165, 166, 166, 172, 177, 178, 185, 188, 195, 195, 196, 197, 200, 200, 201, 203, 218, 218, 220, 220, 299, 301, 302, 303, 317, 321, 322, 326, 352, 352, 352, 356], "ζ = 1/2": [52, 52, 52, 52, 57, 57, 57, 57, 74, 74, 74, 74, 87, 87, 87, 87, 91, 91, 91, 91, 101, 101, 101, 101, 107, 107, 107, 107, 107, 107, 107, 107, 120, 120, 120, 120, 133, 133, 133, 133, 133, 133, 133, 133, 145, 145, 145, 145, 157, 157, 157, 157, 162, 162, 162, 162, 178, 178, 178, 178, 199, 199, 199, 199, 202, 202, 202, 202, 224, 224, 224, 224, 296, 296, 296, 296, 319, 319, 319, 319, 356, 356, 356, 356]}}, "density_of_states": {"bin_width_cm-1": 20, "percent_of_modes": [0, 2, 6, 6, 12, 15, 10, 8, 9, 9, 6, 2, 0, 0, 2, 5, 3, 5]}, "mean_frequency_cm-1": 156, "mean_frequency_by_element_cm-1": {"Na": 136, "Sb": 123, "S": 188}, "debye_temperature_of_the_mean_frequency_K": 300, "widest_gap_cm-1": 71, "branch_groups": [{"branches": 68, "range_cm-1": [0, 203], "kinetic_energy_percent": {"Na": 50, "S": 35, "Sb": 14}}, {"branches": 4, "range_cm-1": [213, 224], "kinetic_energy_percent": {"S": 58, "Na": 37}}, {"branches": 8, "range_cm-1": [295, 332], "kinetic_energy_percent": {"S": 78, "Sb": 20}}, {"branches": 4, "range_cm-1": [347, 356], "kinetic_energy_percent": {"S": 84, "Sb": 14}}], "zero_point_energy_meV_per_atom": 29.1, "vibrational_free_energy_meV_per_atom": {"50 K": 28, "100 K": 24, "200 K": 2, "298 K": -31, "600 K": -173, "1000 K": -422}, "vibrational_entropy_J_per_K_mol_atoms": {"50 K": 4.6, "100 K": 13.5, "200 K": 27.2, "298 K": 36.3, "600 K": 53.2, "1000 K": 65.8}, "isochoric_heat_capacity_J_per_K_mol_atoms": {"50 K": 8.7, "100 K": 16.7, "200 K": 22.1, "298 K": 23.5, "600 K": 24.6, "1000 K": 24.8}, "isochoric_specific_heat_at_298_K_J_per_g_K": 0.574, "mean_on_site_force_constant_N_per_m": {"Na": 28, "Sb": 183, "S": 84}, "rms_displacement_along_one_axis_at_298_K_Å": {"Na": 0.166, "Sb": 0.123, "S": 0.14}, "rms_displacement_along_one_axis_at_0_K_Å": {"Na": 0.078, "Sb": 0.043, "S": 0.063}}, "measured": ["Measured: highest zone-centre phonon 334 cm⁻¹ (powder, FT-Raman)."], "structure": {"cell": {"a": 8.661}, "sites": [["Na", "4a", 0.0603, 0.0603, 0.0603], ["Na", "4a", 0.5691, 0.5691, 0.5691], ["Na", "4a", 0.8261, 0.8261, 0.8261], ["Sb", "4a", 0.2843, 0.2843, 0.2843], ["S", "12b", 0.0146, 0.2496, 0.3574]], "relaxed_in": "r²SCAN", "starting_structure": "a calculated one from the Materials Project"}, "ground_state": {"method": "r²SCAN", "program": "dft", "energy_above_hull_meV_per_atom": 8, "magnetic_order": "none"}, "notes_on_the_results": {"notes": ["The zone's boundary is listed only where a wave doubles the cell. The softest mode there has 46% of its kinetic energy on Sb, 33% on S and 22% on Na, and moves the atoms mostly across the wavevector.", "The remaining notes are on the crystal's structure and ground state.", "The crystal lies 8 meV per atom above another structure of this formula, one built by analogy with a form of Na₃SbO₃, in space group I-43m."]}, "run_times": {"this_property": ["r²SCAN single point (28 atoms, 32 k-points): 20 s on 4 vCPUs (AMD EPYC).", "r²SCAN single point, 63 runs: from 14 s (28 atoms, 32 k-points) to 47 s (56 atoms, 16 k-points) on 16 vCPUs, summing to 30 min.", "r²SCAN DFPT permittivity and Born charges with their ground state (28 atoms, 32 k-points, further k-points of its own for the field's response): 17 s on 16 vCPUs (AMD EPYC).", "phonopy, phonon spectrum and thermal properties from given force constants (28 atoms): 5 s on 4 vCPUs (Intel Xeon).", "phonopy, phonon density of states from given force constants (28 atoms): 2 s on 4 vCPUs (Intel Xeon).", "phonopy, phonon dispersion from given force constants (28 atoms): 2 s on 4 vCPUs (Intel Xeon).", "Together these used 8.2 vCPU-hours."]}}